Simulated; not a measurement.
{"title": "HF replacing OH on (*C)₃Si(OH), with H₂O as the proton's relay, on 4H-SiC(0001), with one OH on each top Si atom", "sort": "exchange of an end group", "process": "chemical etching, by neutral molecules or atoms in a vacuum, with no ions, light or solvent", "equation": "(*C)₃Si(OH) + HF(g) + H₂O(g) → (*C)₃SiF + H₂O(g) + H₂O(g)", "notation": "A star marks an atom that is bound to the rest of the solid, a dot a dangling bond, and (g) one molecule or atom in the gas.", "surface": "4H-SiC(0001), with one OH on each top Si atom.", "molecules": ["HF, hydrogen fluoride", "H₂O, water"], "series": [{"series": "A molecule breaks one of a surface atom's bonds (the etchant: HF; the surface: 4H-SiC(0001), with one OH on each top Si atom; the site: 1; the bond: to OH; the atom's end groups: (OH); the atom's bonds to the solid: 3)", "what_changes": "the proton's relay", "here": "H₂O"}, {"series": "A molecule breaks one of a surface atom's bonds (the etchant: HF; the proton's relay: H₂O; the atom's end groups: (OH); the atom's bonds to the solid: 3; the kind of bond: an end group's)", "what_changes": "the surface and its site", "here": "4H-SiC(0001), with one OH on each top Si atom; site 1; (*C)₃Si(OH); bond to OH"}], "method": {"slab": "The slab was cut from the bulk crystal, with 4 bilayers and an H-capped back. The lowest bilayer and its H are held. The best arrangements from annealing with the learned potential PET-MAD-S were at most 0.01 eV lower in DFT. For this record DFT relaxed all but the 36 held atoms of the slab's 132 (Si₄₈C₄₈H₂₄O₁₂), in a periodic cell of 10.65 by 10.65 Å at 120° (0.98 nm²) that is 27.5 Å high. The cell's sides and the held atoms' places were set beforehand, with our DFT code, another plane-wave PAW code.", "dft": "Plane-wave PAW DFT in VASP 6.6.1, with a cutoff of 500 eV, the Γ point alone, Gaussian smearing of 0.01 eV and a dipole correction. Each gas is one molecule in a box, at the same cutoff. The PAW datasets are VASP's C_GW_new, F_GW_new, H_GW, O_GW_new and Si, whose projectors are applied in real space on slabs. Structures were converged on r²SCAN+rVV10's own forces, to 0.03 eV/Å unless a doubt says otherwise, by our optimiser, in which a learned potential only chooses the next point. Each energy is then a single point from a fresh start, with its total moment held at a whole number. Where a closed shell on a slab had orbitals that polarise easily, or a narrow gap, a start with opposed moments was tried too, and a triplet if that won, if the gap was narrow or, in r²SCAN+rVV10, if one atom had filled and empty levels close together. A molecule with a small gap was tried at other total moments. Other methods began from r²SCAN+rVV10's moments, and on a slab kept an open shell's total. The lowest state is given, and that search can miss a lower one. The values in HSE06-D3(BJ), rev-vdW-DF2 and RPBE are such single points on r²SCAN+rVV10's structures, and not those methods' own minima or saddles. RPBE has no dispersion term, so can put a state that dispersion binds, as it does a large adsorbed molecule, far too high. Short launches in RPBE start each run, seed its spins, and print the charges of r²SCAN+rVV10's orbitals, which they then hold still. Their energies and forces, of which VASP can warn, aren't used. HSE06's exact exchange is on VASP's coarser grid (PRECFOCK = Fast), which by an estimate puts about 1% of such cases off by 0.02 to 0.05 eV, or over 10% of a small value.", "search": "Paths were searched with the potential PET-MAD (PET-MAD-S 1.6, learned from r²SCAN without spin), with D3(BJ) added. From 1 choice of reacting atoms it relaxed 179 poses with the bonds half made, tried to climb from 26 of them to saddles, and drove the bonds from 16 other starts, and found 14 paths, repeats included. 5 of the lowest paths were then tried in DFT. The record gives one that runs downhill from the gas if there is one, and otherwise the lowest, preferring those without side reactions. Each saddle has a negative curvature in DFT, and was followed down on both sides. A lower path, or another reaction altogether, may exist. Any barrier between the gas and the path's start wasn't searched for in DFT. Beside those counts, a second search from 40 new starts, with another learned potential, offered DFT one further path. The lowest product was also sought by a second search, from new starts. Adsorbed forms were then sought again, by 234 relaxations on PET-MAD, this time also keeping those in which a proton passes to a base. DFT relaxed 1 of the new forms.", "clusters": "A value “on a cluster” is the slab's in HSE06-D3(BJ), plus the named method's less HSE06-D3(BJ)'s on C3H13FO2Si, which is cut from each structure around the reacting atoms, with H on its 9 cut bonds. A gas is its own cluster. Those runs are PySCF's, all-electron and scalar-relativistic (X2C), with density fitting and no counterpoise correction. The functionals are in x2c-TZVPPall with added diffuse functions, and the VV10 and rVV10 terms are evaluated on densities that were converged without them. CCSD(T) is on restricted Hartree–Fock orbitals in x2c-TZVPPall, with a frozen core, and without the empty natural orbitals that MP2 and HSE06 hardly fill. MP2 adds those orbitals and the step to x2c-QZVPPall with diffuse functions, without extrapolating. Whatever the cluster leaves out, such as most of a molecule's binding by dispersion, stays the hybrid's. As a test of the cut, the change from r²SCAN+rVV10 to HSE06-D3(BJ) in the barrier differs by 0.03 eV between cluster and slab, or 2% of that value. In six steps of deposition, ωB97M-V's values on a cluster lay a mean 0.07 eV (6%) from its values on the whole slab in our DFT code, mostly binding more, and 0.19 eV (25%) for one adsorption.", "zero_point_terms": "They are harmonic, from the vibrations of 11 atoms at and around the reacting bonds, with all the others held. DFT's are from central differences of 0.03 Å, which soften the turning of an X–H, so that a free H₂'s or HF's reads up to about 200i cm⁻¹. "}, "known_errors": ["Where 17 saddles from the same search were set against experiments, mostly for small molecules on silicon and metals, r²SCAN+rVV10's energy from the gas was off by 0.38 eV on average (70% of their mean size), and too low in 16. Against seven measured activation energies of eliminations from silanes, halodisilanes and germanes in the gas, r²SCAN+rVV10 with zero-point terms was off by 0.18 eV on average (8%), and missed our mark on the changes between like reactions (0.28 eV off, or about 100% of their mean size). On those molecules ωB97M-V (7%) and CCSD(T) (5%) met our marks. The highest step of one atom's removal didn't predict the measured activation energies of eight whole etches of Si and SiO₂, and missed our mark. Three of those, all by halogens or their atoms, had a stage for which no path to a stable product was found, and the other five were off by 0.8 eV on average (about 80%). These checks, and any counts of repeated searches, are from calculations in our DFT code, another code. The quickest 26 of 28 steps that were searched afresh in both codes had the same sort of outcome, though in one a search found only a part of the path. Their r²SCAN+rVV10 barriers and other energies differed by a mean 0.018 eV (under 2%), and by at most 0.05 eV but for two reaction energies (0.13 and 0.28 eV), whose searches probably found different products. The other 2 weren't compared.", "In a random 44 steps with a whole barrier, a harder search from another seed moved that by a mean 0.04 eV (3%), and lowered no highest saddle by over 0.05 eV, but in two it found only a barrier 0.3 or 0.5 eV (5 or 48%) higher. Of eight with a partial or stray path, it lowered one by 1.05 eV (75% of those barriers' mean). Of 11 with no barrier, it gave a saddle in one. ", "Energies are electronic ones, extrapolated to no smearing, with no zero-point, thermal or entropy terms and no spin–orbit coupling. They hold for this slab and coverage, and the slab's size wasn't varied for this case.", "A lower adsorbed form may still lie nearby. "], "doubts": ["The full, ordered layer is an idealised ending. It ends on a hexagonally stacked bilayer, which is one of this polytype's two sorts of terrace."], "reacting_bonds": {"mechanism_searched": "The reacting Si atom gains F, and the O atom from which it parts gains H. The proton goes by way of H₂O, which takes it and gives up one of its own.", "site_and_mechanism": "by a relay", "bonds_to_form": ["Si85–F133", "O135–H134", "O109–H136"], "bonds_to_break": ["F133–H134", "O135–H136", "Si85–O109"]}, "outcome": "Two saddles were found on the path.", "values": [{"quantity": "barrier", "definition": "The energy of saddle 1 less that of the path's start. It's the path's largest rise from a minimum to a later saddle.", "eV": {"r²SCAN+rVV10": 1.53, "CCSD(T) on a cluster": 1.7, "HSE06-D3(BJ)": 1.66, "rev-vdW-DF2": 1.53, "RPBE": 2.26, "ωB97M-V on a cluster": 1.62}, "agreement": "The slab's 3 methods with dispersion span 0.13 eV, or 8% of r²SCAN+rVV10's value.", "zero_point_term_to_add_eV": {"r²SCAN+rVV10": 0.01}}, {"quantity": "saddle's energy from the gas", "definition": "The energy of saddle 1 less that of the reactants apart. It's negative where the saddle lies below the gas's level.", "eV": {"r²SCAN+rVV10": 0.45, "CCSD(T) on a cluster": 0.83, "HSE06-D3(BJ)": 0.71, "rev-vdW-DF2": 0.57, "RPBE": 1.88, "ωB97M-V on a cluster": 0.7}, "agreement": "The slab's 3 methods with dispersion agree on the sign, and span 0.26 eV, or 58% of r²SCAN+rVV10's value. RPBE, without dispersion, has the same sign as r²SCAN+rVV10.", "zero_point_term_to_add_eV": {"r²SCAN+rVV10": 0.18}}, {"quantity": "reverse barrier", "definition": "The energy of saddle 1 less that of the path's end. It's the largest such rise on the way back from the path's end.", "eV": {"r²SCAN+rVV10": 1.72, "CCSD(T) on a cluster": 1.93, "HSE06-D3(BJ)": 1.83, "rev-vdW-DF2": 1.71, "RPBE": 2.53, "ωB97M-V on a cluster": 1.84}, "agreement": "The slab's 3 methods with dispersion span 0.12 eV, or 7% of r²SCAN+rVV10's value.", "zero_point_term_to_add_eV": {"r²SCAN+rVV10": -0.02}}, {"quantity": "adsorption energy", "definition": "The energy of the path's start less that of the reactants apart. It's negative where the gas binds, before it reacts. Only places near the reacting sites were searched.", "eV": {"r²SCAN+rVV10": -1.08, "CCSD(T) on a cluster": -0.87, "HSE06-D3(BJ)": -0.95, "rev-vdW-DF2": -0.96, "RPBE": -0.38, "ωB97M-V on a cluster": -0.92}, "agreement": "The slab's 3 methods with dispersion agree on the sign, and span 0.13 eV, or 12% of r²SCAN+rVV10's value. RPBE, without dispersion, has the same sign as r²SCAN+rVV10.", "zero_point_term_to_add_eV": {"r²SCAN+rVV10": 0.18}}, {"quantity": "reaction energy", "definition": "The energy of the products apart less that of the reactants apart. It's negative where the step releases energy. The surface after was relaxed from this path's end, and may not be in its lowest form.", "eV": {"r²SCAN+rVV10": -0.16, "CCSD(T) on a cluster": -0.11, "HSE06-D3(BJ)": -0.1, "rev-vdW-DF2": -0.12, "RPBE": -0.29, "ωB97M-V on a cluster": -0.12}, "agreement": "The slab's 3 methods with dispersion agree on the sign, and span 0.06 eV, or 38% of r²SCAN+rVV10's value. RPBE, without dispersion, has the same sign as r²SCAN+rVV10.", "zero_point_term_to_add_eV": {"r²SCAN+rVV10": 0.0}}, {"quantity": "reaction energy before anything leaves", "definition": "The energy of the path's end less that of the reactants apart.", "eV": {"r²SCAN+rVV10": -1.27, "CCSD(T) on a cluster": -1.1, "HSE06-D3(BJ)": -1.12, "rev-vdW-DF2": -1.13, "RPBE": -0.64, "ωB97M-V on a cluster": -1.14}, "agreement": "The slab's 3 methods with dispersion agree on the sign, and span 0.15 eV, or 12% of r²SCAN+rVV10's value. RPBE, without dispersion, has the same sign as r²SCAN+rVV10.", "zero_point_term_to_add_eV": {"r²SCAN+rVV10": 0.21}}, {"quantity": "desorption energy of what leaves", "definition": "The energy of the products apart less that of the path's end. It includes the surface's relaxation afterwards, and no barrier to it was searched for.", "eV": {"r²SCAN+rVV10": 1.11, "CCSD(T) on a cluster": 0.99, "HSE06-D3(BJ)": 1.02, "rev-vdW-DF2": 1.02, "RPBE": 0.35, "ωB97M-V on a cluster": 1.01}, "agreement": "The slab's 3 methods with dispersion agree on the sign, and span 0.09 eV, or 8% of r²SCAN+rVV10's value. RPBE, without dispersion, has the same sign as r²SCAN+rVV10.", "zero_point_term_to_add_eV": {"r²SCAN+rVV10": -0.2}}], "rate_constants": {"about": "log₁₀ of rates in s⁻¹ over one saddle at one site, by harmonic transition-state theory. Each takes its method's energies, and r²SCAN+rVV10's quantum vibrations of the atoms that the zero-point terms cover, with those under 50 cm⁻¹ raised to that. The spread is that of the methods with dispersion. It isn't the whole error, since tunnelling, other paths, anharmonic motion and the other atoms' entropy are left out. None is given where a barrier is too low for the theory, or from a molecule that the method binds by under 3kT. They haven't been checked against measurements, and aren't rates of growth or etching.", "tables": [{"of": "From the path's start over saddle 1. The molecule can desorb instead, so this doesn't rank gases by how readily they react.", "rates": [{"celsius": 25, "log10_per_second": {"r²SCAN+rVV10": -14.8, "CCSD(T) on a cluster": -17.7, "HSE06-D3(BJ)": -16.9, "rev-vdW-DF2": -14.8, "RPBE": -27.1, "ωB97M-V on a cluster": -16.2}, "spread_in_decades": 2.9}, {"celsius": 250, "log10_per_second": {"r²SCAN+rVV10": -3.9, "CCSD(T) on a cluster": -5.5, "HSE06-D3(BJ)": -5.1, "rev-vdW-DF2": -3.9, "RPBE": -10.9, "ωB97M-V on a cluster": -4.7}, "spread_in_decades": 1.6}, {"celsius": 600, "log10_per_second": {"r²SCAN+rVV10": 1.8, "CCSD(T) on a cluster": 0.8, "HSE06-D3(BJ)": 1.1, "rev-vdW-DF2": 1.8, "RPBE": null, "ωB97M-V on a cluster": 1.3}, "spread_in_decades": 1.0}]}, {"of": "Backwards from the path's end over saddle 1. The molecule can desorb instead, so this doesn't rank gases by how readily they react.", "rates": [{"celsius": 25, "log10_per_second": {"r²SCAN+rVV10": -17.7, "CCSD(T) on a cluster": -21.1, "HSE06-D3(BJ)": -19.4, "rev-vdW-DF2": -17.4, "RPBE": -31.2, "ωB97M-V on a cluster": -19.6}, "spread_in_decades": 3.7}, {"celsius": 250, "log10_per_second": {"r²SCAN+rVV10": -5.7, "CCSD(T) on a cluster": -7.7, "HSE06-D3(BJ)": -6.7, "rev-vdW-DF2": -5.6, "RPBE": -13.5, "ωB97M-V on a cluster": -6.8}, "spread_in_decades": 2.1}, {"celsius": 600, "log10_per_second": {"r²SCAN+rVV10": 0.5, "CCSD(T) on a cluster": -0.7, "HSE06-D3(BJ)": -0.1, "rev-vdW-DF2": 0.6, "RPBE": null, "ωB97M-V on a cluster": -0.2}, "spread_in_decades": 1.3}]}]}, "notes": ["A separate search over sites and conformers found no product of this equation alone that lies more than 0.05 eV below this path's."], "states": {"about": "All of these are r²SCAN+rVV10's, unless a key names another method. An atom's number is its place in the cell, and a bonded neighbour is any atom within about 1.3 times the sum of the covalent radii, which at a saddle can be a mere contact. Energies count from the surface before the step, with any arriving gas far away. An imaginary wavenumber is from DFT's curvature along a direction that the optimiser's model gave, so its size is roughly a lower limit. Stiff vibrations are the harmonic ones above 1300 cm⁻¹, of the atoms around the reacting bonds alone. A slab's gap and edges are those of the whole thin slab at its k-points, surface states and underside included, so they aren't the material's own. Where a molecule has no bound empty level, its LUMO is a state of its box. The dipole is the whole cell's, and is positive where its positive end is on top. Bader's charges are from VASP's smooth valence density, in basins that critic2 found, and in tests lay up to 0.23 e from those of our DFT code (about 6% of Si's, and 10% of H's). ", "in_order": [{"state": "the surface before the step", "is": "a minimum", "lengths_Å": {"Si85–O109": 1.65}, "stiff_vibrations_per_cm": [3648], "bonded_neighbours_Å": {"Si85": "O109 1.65, C73 1.87, C83 1.88, C82 1.88", "O109": "H110 0.97, Si85 1.65"}, "bader_charges_e": {"Si85": 2.89, "O109": -1.47}, "gap_eV": {"r²SCAN+rVV10": 2.78, "HSE06-D3(BJ)": 3.38}, "band_edges_from_the_vacuum_eV": {"r²SCAN+rVV10": {"highest_filled": -5.79, "lowest_empty": -3.01}, "HSE06-D3(BJ)": {"highest_filled": -6.29, "lowest_empty": -2.91}}, "dipole_e_Å": -0.86}, {"state": "the first arriving gas", "is": "a molecule of HF", "lengths_Å": {"F133–H134": 0.92}, "stiff_vibrations_per_cm": [4055], "bonded_neighbours_Å": {"F133": "H134 0.92", "H134": "F133 0.92"}, "bader_charges_e": {"F133": -0.77, "H134": 0.77}, "homo_lumo_gap_eV": {"r²SCAN+rVV10": 9.72, "HSE06-D3(BJ)": 10.73}}, {"state": "the second arriving gas", "is": "a molecule of H₂O", "lengths_Å": {"O135–H136": 0.96}, "stiff_vibrations_per_cm": [1629, 3778, 3882], "bonded_neighbours_Å": {"O135": "H136 0.96, H137 0.96", "H136": "O135 0.96"}, "bader_charges_e": {"O135": -1.25, "H136": 0.62}, "homo_lumo_gap_eV": {"r²SCAN+rVV10": 7.19, "HSE06-D3(BJ)": 7.95}}, {"state": "the path's start", "is": "a minimum", "energy_eV": -1.08, "lengths_Å": {"Si85–F133": 4.34, "O135–H134": 1.52, "O109–H136": 3.52, "F133–H134": 0.98, "O135–H136": 0.96, "Si85–O109": 1.65}, "stiff_vibrations_per_cm": [1649, 2968, 3389, 3647, 3826], "bonded_neighbours_Å": {"Si85": "O109 1.65, C73 1.87, C83 1.88, C82 1.88", "O109": "H110 0.97, Si85 1.65", "F133": "H134 0.98", "H134": "F133 0.98", "O135": "H136 0.96, H137 0.98", "H136": "O135 0.96"}, "bader_charges_e": {"Si85": 2.89, "O109": -1.47, "F133": -0.81, "H134": 0.77, "O135": -1.3, "H136": 0.65, "sum over the atoms from the gas": -0.01}, "gap_eV": {"r²SCAN+rVV10": 2.77, "HSE06-D3(BJ)": 3.38}, "dipole_e_Å": -0.85}, {"state": "saddle 1", "is": "a saddle", "energy_eV": 0.45, "lengths_Å": {"Si85–F133": 2.52, "O135–H134": 1.1, "O109–H136": 1.86, "F133–H134": 1.27, "O135–H136": 0.98, "Si85–O109": 1.69}, "angles_deg": {"H134–F133–Si85": 102, "O109–Si85–F133": 63, "F133–H134–O135": 161, "H136–O135–H134": 95, "O135–H136–O109": 132, "Si85–O109–H136": 123}, "stiff_vibrations_per_cm": [1394, 1613, 1655, 1859, 2814, 3461, 3497], "bonded_neighbours_Å": {"Si85": "O109 1.69, C73 1.89, C83 1.90, C82 1.91", "O109": "H110 0.98, Si85 1.69", "F133": "none", "H134": "O135 1.10", "O135": "H136 0.98, H137 1.02, H134 1.10", "H136": "O135 0.98"}, "bader_charges_e": {"Si85": 2.87, "O109": -1.49, "F133": -0.8, "H134": 0.7, "O135": -1.31, "H136": 0.68}, "gap_eV": {"r²SCAN+rVV10": 2.76, "HSE06-D3(BJ)": 3.37}, "dipole_e_Å": -0.8}, {"state": "intermediate 1", "is": "a minimum", "energy_eV": -0.05, "lengths_Å": {"Si85–F133": 2.24, "O135–H134": 1.04, "O109–H136": 1.53, "F133–H134": 2.24, "O135–H136": 1.03, "Si85–O109": 1.7}, "other_bonds_since_the_reactants": "Si88–F133 and Si96–F133 formed"}, {"state": "saddle 2", "is": "a saddle", "energy_eV": 0.29, "lengths_Å": {"Si85–F133": 1.68, "O135–H134": 0.96, "O109–H136": 1.01, "F133–H134": 2.5, "O135–H136": 1.61, "Si85–O109": 2.21}, "angles_deg": {"H134–F133–Si85": 131, "O109–Si85–F133": 67, "F133–H134–O135": 96, "H136–O135–H134": 104, "O135–H136–O109": 174, "Si85–O109–H136": 105}, "stiff_vibrations_per_cm": [1627, 1661, 2881, 3295, 3416, 3784], "bonded_neighbours_Å": {"Si85": "F133 1.68, C73 1.88, C82 1.92, C83 1.95, O109 2.21", "O109": "H110 0.99, H136 1.01, Si85 2.21", "F133": "Si85 1.68", "H134": "O135 0.96", "O135": "H134 0.96, H137 0.98", "H136": "O109 1.01"}, "bader_charges_e": {"Si85": 2.85, "O109": -1.38, "F133": -0.87, "H134": 0.63, "O135": -1.29, "H136": 0.68}, "gap_eV": {"r²SCAN+rVV10": 2.75, "HSE06-D3(BJ)": 3.35}, "dipole_e_Å": -0.84}, {"state": "the path's end", "is": "a minimum", "energy_eV": -1.27, "lengths_Å": {"Si85–F133": 1.6, "O135–H134": 0.96, "O109–H136": 0.98, "F133–H134": 2.93, "O135–H136": 1.9, "Si85–O109": 4.18}, "stiff_vibrations_per_cm": [1650, 1697, 3515, 3592, 3633, 3840], "bonded_neighbours_Å": {"Si85": "F133 1.60, C73 1.86, C82 1.87, C83 1.87", "O109": "H110 0.97, H136 0.98", "F133": "Si85 1.60", "H134": "O135 0.96", "O135": "H134 0.96, H137 0.97", "H136": "O109 0.98"}, "bader_charges_e": {"Si85": 2.91, "O109": -1.3, "F133": -0.86, "H134": 0.62, "O135": -1.28, "H136": 0.67}, "gap_eV": {"r²SCAN+rVV10": 2.77, "HSE06-D3(BJ)": 3.37}, "dipole_e_Å": -1.21}, {"state": "the surface after the step", "is": "a minimum", "lengths_Å": {"Si85–F133": 1.61}, "bonded_neighbours_Å": {"Si85": "F133 1.61, C82 1.87, C73 1.87, C83 1.87", "F133": "Si85 1.61"}, "bader_charges_e": {"Si85": 2.91, "F133": -0.86}, "gap_eV": {"r²SCAN+rVV10": 2.78, "HSE06-D3(BJ)": 3.38}, "band_edges_from_the_vacuum_eV": {"r²SCAN+rVV10": {"highest_filled": -5.9, "lowest_empty": -3.13}, "HSE06-D3(BJ)": {"highest_filled": -6.43, "lowest_empty": -3.05}}, "dipole_e_Å": -0.92}, {"state": "the first leaving gas", "is": "a molecule of H₂O", "lengths_Å": {"O109–H136": 0.96}, "stiff_vibrations_per_cm": [1636, 3782, 3886], "bonded_neighbours_Å": {"O109": "H136 0.96, H110 0.96", "H136": "O109 0.96"}, "bader_charges_e": {"O109": -1.24, "H136": 0.62}, "homo_lumo_gap_eV": {"r²SCAN+rVV10": 7.19, "HSE06-D3(BJ)": 7.95}}, {"state": "the second leaving gas", "is": "a molecule of H₂O", "lengths_Å": {"O135–H134": 0.96}, "stiff_vibrations_per_cm": [1635, 3783, 3885], "bonded_neighbours_Å": {"H134": "O135 0.96", "O135": "H137 0.96, H134 0.96"}, "bader_charges_e": {"H134": 0.62, "O135": -1.23}, "homo_lumo_gap_eV": {"r²SCAN+rVV10": 7.19, "HSE06-D3(BJ)": 7.96}}]}, "structures": {"about": "Positions in Å of the reacting groups and the atoms that hold them, with the vacuum along +z. The minima and saddles are r²SCAN+rVV10's. The slab is periodic in its plane, so two bonded atoms may be printed a cell apart.", "the path's start": "C73 -0.88 4.60 14.66; C82 -3.54 3.08 14.68; C83 -3.54 6.17 14.65; Si85 -2.65 4.63 15.26; O109 -2.55 4.74 16.91; H110 -3.31 5.19 17.30; F133 -1.25 3.14 19.09; H134 -2.22 3.07 19.03; O135 -3.74 2.92 19.13; H136 -4.16 3.49 19.77; H137 -4.23 3.04 18.28", "saddle 1": "C73 -0.87 4.59 14.70; C82 -3.53 3.09 14.80; C83 -3.56 6.17 14.64; Si85 -2.64 4.68 15.36; O109 -2.62 5.21 16.96; H110 -2.97 6.12 17.07; F133 -1.76 3.07 17.09; H134 -2.71 3.05 17.94; O135 -3.56 3.36 18.56; H136 -3.49 4.32 18.34; H137 -4.37 3.08 18.00", "saddle 2": "C73 -0.85 4.61 14.67; C82 -3.56 3.07 14.68; C83 -3.52 6.13 14.74; Si85 -2.58 4.55 15.40; O109 -2.44 5.61 17.34; H110 -2.76 6.54 17.42; F133 -2.15 3.53 16.67; H134 -3.19 3.18 18.92; O135 -3.75 3.96 18.89; H136 -2.92 5.01 17.99; H137 -4.42 3.70 18.21", "the path's end": "C73 -0.88 4.60 14.66; C82 -3.55 3.08 14.64; C83 -3.55 6.16 14.67; Si85 -2.65 4.61 15.22; O109 -1.43 6.26 18.86; H110 -1.96 6.90 18.33; F133 -2.62 4.60 16.82; H134 -4.09 4.06 19.29; O135 -3.91 5.01 19.27; H136 -2.11 5.61 19.11; H137 -4.23 5.28 18.40"}, "run_times": ["search for the step's paths with the learned potential PET-MAD and D3(BJ) (137 atoms): 6,471 s on 16 vCPUs (AMD EPYC).", "starts for a second search with the learned potential PET-MAD and D3(BJ) (137 atoms): 496 s on 8 vCPUs (AMD EPYC).", "searches for saddles and their ends with a learned potential, and not DFT (137 atoms): 132 s on one shared H100.", "single points on a second search's paths with the learned potential PET-MAD and D3(BJ) (137 atoms): 275 s on 4 vCPUs (AMD EPYC).", "search for the lowest product with the learned potential PET-MAD and D3(BJ), 2 runs (134 to 137 atoms): 360 to 406 s each on 16 vCPUs (AMD EPYC).", "first guesses at the step's saddles with the learned potential PET-MAD and D3(BJ) (134 atoms): 336 s on 16 vCPUs (AMD EPYC).", "relaxations with a learned potential, and not DFT (131 atoms): 15 s on one shared H100.", "checks of the proposed structures with the learned potential PET-MAD and D3(BJ) (134 atoms): 34 s on 8 vCPUs (AMD EPYC).", "search for adsorbed complexes with the learned potential PET-MAD and D3(BJ), 2 runs (137 atoms): 1,013 to 1,103 s each on 16 vCPUs (AMD EPYC).", "single points of a molecule or a capped cluster in HSE06-D3(BJ), ωB97M-V, r²SCAN+rVV10, in a triple-zeta basis, in PySCF, 10 runs (2 to 20 atoms): 9 to 129 s each on 8 vCPUs (AMD EPYC).", "CCSD(T) of a molecule or a capped cluster in a triple-zeta basis, with MP2 in a quadruple-zeta one, in PySCF, 6 runs (2 to 15 atoms): 6 to 109 s each on 8 vCPUs (AMD EPYC).", "CCSD(T) of a molecule or a capped cluster in a triple-zeta basis, with MP2 in a quadruple-zeta one, in PySCF, 4 runs (20 atoms): 313 to 362 s each on 16 vCPUs (AMD EPYC)."]}